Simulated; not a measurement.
{"what": "The passage of one Pb atom through monolayer InSe with one Se vacancy in the upper face.", "series": ["Metals through monolayer InSe with one Se vacancy in the upper face (the metal changes)", "Pb through openings in monolayer InSe (the opening changes)", "Pb through sheets with one chalcogen vacancy in the upper face (the sheet changes)"], "method": "Plane-wave PAW DFT in our DFT code, with a smooth cutoff about 450 eV, Gaussian smearing of 0.01 eV, a dipole correction and a search for lower electronic states at each minimum and top. Structures, and every value that names no other method, are from r²SCAN+rVV10 on Γ alone, at its own lattice constant. The values of HSE06+rVV10, rev-vdW-DF2, RPBE are single points at those structures, and not their own minima or saddles. HSE06's rVV10 has our DFT code's own fitted damping. RPBE has no dispersion. Each value under energies includes the change that r²SCAN+rVV10 gave on a Γ-centred 3×3 k-mesh. The periodic cell is neutral, with one guest, and the sheet free-standing, with no substrate, metal film or field. Energies are static, with no zero-point or thermal terms, and with collinear spin and no spin–orbit coupling.", "search": "The learned potential PET-MAD-S 1.6 proposed the structures: it dropped the atom on up to ten spots of each face (or of one, where they're alike) and put it at 16 random places in the sheet, all within 2.9 Å of the defect's middle, and relaxed 11 ways through, of which 3 had their minima relaxed in DFT. The minima and tops given here were then relaxed in r²SCAN+rVV10, with every atom free and the cell fixed, the tops by a climbing elastic band. The atom was also dropped into the widest channel in r²SCAN+rVV10 itself. The path is the lowest over all those hops, which may be joined through copies by symmetry. Hops that looked far lower than the highest weren't climbed. No path was tried on which the atom stays behind in place of one of the sheet's, so a lower route may exist. Bands were split at their relaxed dips, which then count as stops.", "lab_check": "The barriers are unchecked, as we found no measured one for a metal's passage through a known opening. Against related measurements, mostly on supported sheets or bulk crystals, r²SCAN+rVV10 missed two of our marks. Taking a top under the free atom's energy plus 0.3 eV as passable, it gave 4 of 5 reported outcomes (3 of them inferred with DFT's help), but not the only one that was blocked, Au at bilayer silica. For K on graphene it gave a binding 46% (0.46 eV) stronger, and a height just over 7% lower, than those on graphite, against marks of 25% and 7%. It met our marks on 6 bond lengths in graphene's holes (1.2% off on average; 4 are EXAFS fits of N-doped carbon powders) and on adatoms' sites and magnetism (5 of 6 right, but not Co's site).", "known_errors": "The search can miss a lower path or minimum. A second one, with other random starts and twice the effort, moved 5 of 58 random cases' barriers by over 0.1 eV: one down by 0.4 eV (53%), and four up by 8 to 14%. Another learned potential led DFT to a barrier over 0.1 eV lower in 2 of 27 (by 4 to 5%), and to such a deeper minimum in 1 of 28 (by 7% of its binding). Cells about twice as large moved 10 barriers by 0.05 eV on average (1.5% of their mean, but 45% of the smallest), and their binding energies by up to 7%, though the cases that depend most on the k-mesh weren't among them. In 4 cases VASP, on the same structures, differed by up to 0.02 eV in the barrier (at most 8%) and up to 0.13 eV in the binding energy (29% of that one).", "definitions": "A minimum counts if the guest has pulled none of the sheet's atoms from its place and lies within 3.7 Å of the defect's axis, or else only where no other was found. A landing is the lowest such one that an atom dropped from that side relaxed into, which can lie within the sheet, or at which the proposed paths stopped at over 3.2 Å from the middle on that side, if the way from there has the same top. A barrier is the path's top over that landing, so it leaves out the energy to get away again afterwards. The binding energy is the free atom's and the empty sheet's, less that of the deepest minimum that counts, which needn't lie on the path. A height is over the sheet's middle plane, as that lies about the atom. The solid metal is fcc Pb. An atom is out of its place if it has lost over half of its bonds or, except at a landing, if the guest has taken its site. Such exchanges weren't searched for, and can lie much deeper.", "empty_sheet": {"cell": "In32Se31", "unstrained_lattice_constant_A": 4.007, "faces_are_alike": false, "widest_straight_channel_radius_to_the_nuclei_A": 2.16, "cell_moment_muB": {"r²SCAN+rVV10": 0.0, "HSE06+rVV10": 0.0, "rev-vdW-DF2": 0.0, "RPBE": 0.0}, "highest_filled_and_lowest_empty_level_from_the_upper_vacuum_eV": {"r²SCAN+rVV10": [-5.92, -4.2], "HSE06+rVV10": [-6.11, -4.07]}, "about": "This is the lowest form that was found from starts near the plain cut. One whose atoms have hopped to other sites could be lower.", "largest_move_as_the_opening_relaxed_A": 0.35}, "free_atom_moment_muB": {"r²SCAN+rVV10": 2.0, "HSE06+rVV10": 2.0, "rev-vdW-DF2": 2.0, "RPBE": 2.0}, "outcome": "In r²SCAN+rVV10 the cell's moment is 2 μB at the upper landing and 0 at the top, so the barrier assumes that the spin changes freely on the way.", "energies": {"barrier_from_above_eV": {"r²SCAN+rVV10": 1.76, "HSE06+rVV10": 1.6, "rev-vdW-DF2": 1.21, "RPBE": 1.48}, "barrier_from_below_eV": {"r²SCAN+rVV10": 1.21, "HSE06+rVV10": 1.11, "rev-vdW-DF2": 1.34, "RPBE": 1.65}, "binding_energy_eV": {"r²SCAN+rVV10": 2.5, "HSE06+rVV10": 2.59, "rev-vdW-DF2": 2.32, "RPBE": 1.64}, "top_over_the_free_atom_eV": {"r²SCAN+rVV10": -0.74, "HSE06+rVV10": -0.99, "rev-vdW-DF2": -1.11, "RPBE": -0.16}, "deepest_minimum_over_the_solid_metal_eV": {"r²SCAN+rVV10": 0.6}, "top_over_the_solid_metal_eV": {"r²SCAN+rVV10": 2.36}, "deepest_minimum_over_an_adatom_on_the_perfect_sheet_eV": {"r²SCAN+rVV10": -1.35, "HSE06+rVV10": -1.34, "rev-vdW-DF2": -0.87, "RPBE": -0.8}, "top_over_an_adatom_on_the_perfect_sheet_eV": {"r²SCAN+rVV10": 0.41, "HSE06+rVV10": 0.26, "rev-vdW-DF2": 0.35, "RPBE": 0.68}}, "rates": {"about": "log₁₀ of the passages a second of an atom at the upper landing, by Arrhenius's law with an assumed, and not calculated, attempt frequency of 10¹³ per second. It leaves out getting away on the far side, and the atom's leaving by easier ways.", "at_100_C": {"r²SCAN+rVV10": -10.8, "HSE06+rVV10": -8.6, "rev-vdW-DF2": -3.3, "RPBE": -7.0, "spread_in_decades": 7.4}, "at_400_C": {"r²SCAN+rVV10": -0.2, "HSE06+rVV10": 1.0, "rev-vdW-DF2": 3.9, "RPBE": 1.9, "spread_in_decades": 4.1}}, "landing_from_above": {"nearest_neighbours_A": {"In": [3.08, 3.08, 3.08]}, "guest_hirshfeld_moment_muB": 0.82, "guest_bader_charge_e": 0.16, "largest_move_of_a_sheet_atom_A": 0.18, "cell_moment_muB": {"r²SCAN+rVV10": 2.0, "HSE06+rVV10": 2.0, "rev-vdW-DF2": 2.0, "RPBE": 2.0}, "highest_filled_and_lowest_empty_level_from_the_upper_vacuum_eV": {"r²SCAN+rVV10": [-5.52, -4.72], "HSE06+rVV10": [-5.7, -4.63]}}, "top_of_the_path": {"nearest_neighbours_A": {"In": [2.74]}, "guest_hirshfeld_moment_muB": 0.0, "guest_bader_charge_e": 0.51, "sheet_bonds_opened": ["In–Se from 2.65 to 3.28 Å", "In–In from 2.83 to 4.64 Å", "In–Se from 2.65 to 3.37 Å"], "largest_move_of_a_sheet_atom_A": 2.3, "cell_moment_muB": {"r²SCAN+rVV10": 0.0, "HSE06+rVV10": 0.0, "rev-vdW-DF2": 0.0, "RPBE": 0.0}, "highest_filled_and_lowest_empty_level_from_the_upper_vacuum_eV": {"r²SCAN+rVV10": [-5.44, -3.86], "HSE06+rVV10": [-5.6, -3.79]}, "energy_of_bending_the_sheet_alone_eV": 3.45}, "structures": {"about": "Cartesian positions in Å, from r²SCAN+rVV10, of the guest and of 24 of the sheet's atoms about its way.", "cell": [[16.03, 0.0, 0.0], [-8.015, 13.882, 0.0], [0.0, 0.0, 19.0]], "empty": ["In -1.70 0.98 1.35", "In -1.94 1.12 -1.46", "Se 0.00 0.00 -2.88", "Se -1.94 3.34 2.62", "Se -2.00 3.47 -2.66", "In 0.00 -1.97 1.35", "In 0.00 -2.24 -1.46", "Se 1.92 -3.35 2.62", "Se 2.01 -3.47 -2.66", "In 1.70 0.98 1.35", "In 1.94 1.12 -1.46", "Se 3.86 0.01 2.62", "Se 4.01 0.00 -2.66", "Se 1.94 3.34 2.62", "Se 2.00 3.47 -2.66", "In 4.00 -2.31 1.38", "In 4.02 -2.32 -1.40", "Se -3.86 0.01 2.62", "Se -4.01 0.00 -2.66", "In -1.97 -5.74 1.42", "In -4.00 -2.31 1.38", "In -4.02 -2.32 -1.40", "Se -1.92 -3.35 2.62", "Se -2.01 -3.47 -2.66"], "landing_from_above": ["Pb 0.00 0.00 3.61", "In -1.85 1.07 1.40", "In -1.98 1.14 -1.40", "Se 0.00 0.00 -2.73", "Se -1.99 3.44 2.64", "Se -2.00 3.47 -2.66", "In 0.00 -2.14 1.40", "In 0.00 -2.28 -1.40", "Se 1.98 -3.45 2.64", "Se 2.01 -3.47 -2.66", "In 1.85 1.07 1.40", "In 1.98 1.14 -1.40", "Se 3.98 0.00 2.64", "Se 4.01 0.00 -2.66", "Se 1.99 3.44 2.64", "Se 2.00 3.47 -2.66", "In 4.01 -2.32 1.39", "In 4.01 -2.32 -1.39", "Se -3.98 0.00 2.65", "Se -4.01 0.00 -2.66", "In -2.00 -5.78 1.39", "In -4.01 -2.32 1.39", "In -4.01 -2.32 -1.39", "Se -1.98 -3.44 2.64", "Se -2.00 -3.47 -2.66"], "top_of_the_path": ["Pb -1.36 -1.59 -0.01", "In -1.66 1.27 1.40", "In -1.99 1.30 -1.45", "Se -0.07 -0.15 -2.53", "Se -1.99 3.54 2.73", "Se -1.99 3.54 -2.83", "In 0.12 -1.75 3.64", "In 1.00 -2.73 -0.81", "Se 1.88 -3.44 2.01", "Se 2.31 -3.67 -2.79", "In 1.52 1.09 1.36", "In 1.92 1.13 -1.43", "Se 3.74 0.00 2.56", "Se 3.97 0.03 -2.77", "Se 1.91 3.43 2.63", "Se 1.98 3.47 -2.71", "In 4.08 -2.24 1.24", "In 4.25 -2.29 -1.56", "Se -3.85 0.09 2.60", "Se -4.03 0.02 -2.65", "In -2.01 -5.86 1.40", "In -4.24 -2.25 1.43", "In -4.23 -2.30 -1.40", "Se -2.00 -3.39 2.36", "Se -1.97 -3.37 -2.27"]}, "run_times": ["relaxation with r²SCAN+rVV10 in our DFT code (4 atoms): 9 s on 8 vCPUs (AMD EPYC).", "starting structures, relaxed by the learned potential PET-MAD-S 1.6 (63 atoms): 28 s on 4 vCPUs (AMD EPYC).", "r²SCAN+rVV10 relaxations in our DFT code, with searches for lower electronic states, 27 runs (63 to 64 atoms): 47 to 454 s each on 16 vCPUs (AMD EPYC, AMD EPYC 9755, Intel Xeon).", "a search for resting places and paths, by the learned potential PET-MAD-S 1.6 (64 atoms): 1,485 s on 8 vCPUs (AMD EPYC).", "r²SCAN+rVV10 climbing elastic band in our DFT code, with a search for lower electronic states at its top, 9 runs (64 atoms): 455 to 7,971 s each on 16 vCPUs (AMD EPYC, Intel Xeon).", "single points in our DFT code, with searches for lower electronic states, by r²SCAN+rVV10, rev-vdW-DF2, RPBE, 5 runs (1 to 64 atoms): 247 to 568 s each on 16 vCPUs (AMD EPYC, AMD EPYC 9755).", "HSE06+rVV10 single point in our DFT code, started from r²SCAN+rVV10's, with searches for lower electronic states, 3 runs (64 atoms): 26 to 30 s each on one H100.", "single points in our DFT code, with searches for lower electronic states, by r²SCAN+rVV10 (63 atoms): 466 s on 16 vCPUs (AMD EPYC).", "HSE06+rVV10 single point in our DFT code, started from r²SCAN+rVV10's, with searches for lower electronic states, 2 runs (1 to 63 atoms): 20 to 25 s each on one H200.", "r²SCAN+rVV10 relaxation of the solid metal in our DFT code (1 atoms): 16 s on 8 vCPUs (AMD EPYC)."]}